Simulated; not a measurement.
{"formula": "RbAuO2", "space_group": "Cmcm", "property": "lattice thermal conductivity", "of": {"temperature_K": 300}, "method": {"name": "the phonons' Boltzmann equation with three-phonon, four-phonon and isotope scattering, and wave-like tunnelling between branches, on forces from r²SCAN", "program": "The DFT code, phono3py 4.13 and FourPhonon 1.3, with our own scripts for the force constants", "known_error": "In our test of r²SCAN near 300 K on 44 crystals that are bonded in three dimensions, it lay typically 13% above single crystals' measured values and 50% above polycrystals', and one in ten was off by a factor of 2."}, "notes": ["The conductivity is a mean over directions, for the perfect lattice as it is at 0 K, whether or not that survives to this temperature.", "The force constants were fitted to the forces in 140 randomly displaced supercells, with Born charges found by perturbation theory with r²SCAN.", "The strongest bonds set the cubic forces' share, which says little of a loosely held atom.", "The carriers' medians are weighted by the heat that each mode carries, and that of the free path needn't be the product of the other two. These medians follow whichever modes still carry the heat, so more scattering can raise them.", "The carriers' speed along a direction is only its part that way, and the figures that name no direction are of the mean.", "Branches are counted from the lowest at each wavevector.", "The phonons' mesh has 1,430 wavevectors, and a listed mode's share of the heat is that of all its equivalent wavevectors together. The modes nearest Γ also stand for the longer waves that the mesh misses, so their shares, and those of the lowest frequencies, depend on the mesh.", "Tunnelling between branches is in the conductivity, and is left out of the shares of the heat and of the medians.", "Wavevectors q are in the reciprocal axes of the conventional cell. After ≡ comes the shortest equivalent one.", "The values leave out spin–orbit coupling.", "The remaining notes are on the crystal's structure and ground state.", "In our tests on compounds of Rh, Ir, Pd, Pt or Au with oxygen or a halogen, the gap in r²SCAN was typically 30 to 50% narrower than HSE06's, which may itself be too wide."], "values": {"conductivity_W_per_m_K": 4.5, "conductivity_by_axis_W_per_m_K": {"a": 0.94, "b": 1.7, "c": 11}, "isotopically_pure_conductivity_W_per_m_K": 4.5, "conductivity_in_100_nm_grains_W_per_m_K": 3.8, "conductivity_by_axis_within_one_100_nm_grain_W_per_m_K": {"a": 0.63, "b": 1.2, "c": 9.7}, "frequency_below_which_heat_is_carried_in_100_nm_grains_cm-1": {"50%": 130, "90%": 249}, "percent_of_heat_by_the_lowest_three_branches_in_100_nm_grains": 31, "lattice_thermal_diffusivity_mm2_per_s": 2.8, "isochoric_heat_capacity_MJ_per_m3_K": 1.58, "heat_carriers": {"median_free_path_nm": 11, "median_speed_km_per_s": 3.2, "median_lifetime_ps": 2.7, "percent_of_heat_capacity_that_carries_half_the_heat": 7.1}, "heat_carriers_along_the_best_direction": {"median_speed_km_per_s": 3.7, "median_lifetime_ps": 2.4, "percent_of_heat_capacity_that_carries_half_the_heat": 5.7}, "heat_carriers_along_the_worst_direction": {"median_speed_km_per_s": 0.9, "median_lifetime_ps": 17, "percent_of_heat_capacity_that_carries_half_the_heat": 0.46}, "frequency_below_which_heat_is_carried_cm-1": {"50%": 126, "90%": 242}, "percent_of_heat_by_frequency_cm-1": {"0 to 50": 33, "50 to 100": 13, "100 to 150": 12, "150 to 200": 17, "200 to 250": 17, "250 to 300": 4, "over 300": 4}, "percent_of_heat_by_branch": {"1": 9, "2": 14, "3": 15, "4": 2, "5": 3, "6": 1, "7 to 24": 57}, "modes_that_carry_the_most_heat": [{"branch": 3, "at": "q = (1/13, 0, 1/11)", "equivalent_wavevectors": 4, "frequency_cm-1": 28, "speed_km_per_s": 5.0, "lifetime_ps": 25, "percent_of_heat": 1.6}, {"branch": 3, "at": "q = (0, 0, 1/11)", "equivalent_wavevectors": 2, "frequency_cm-1": 27, "speed_km_per_s": 5.2, "lifetime_ps": 37, "percent_of_heat": 1.3}, {"branch": 3, "at": "q = (0, 1/5, 0)", "equivalent_wavevectors": 2, "frequency_cm-1": 18, "speed_km_per_s": 3.4, "lifetime_ps": 62, "percent_of_heat": 1.1}, {"branch": 3, "at": "q = (1/13, 1/5, 1/11)", "equivalent_wavevectors": 8, "frequency_cm-1": 31, "speed_km_per_s": 4.4, "lifetime_ps": 12, "percent_of_heat": 1.0}, {"branch": 3, "at": "q = (1/13, 1/5, 0)", "equivalent_wavevectors": 4, "frequency_cm-1": 21, "speed_km_per_s": 3.0, "lifetime_ps": 41, "percent_of_heat": 1.0}, {"branch": 2, "at": "q = (1/13, 0, 0)", "equivalent_wavevectors": 2, "frequency_cm-1": 6, "speed_km_per_s": 1.1, "lifetime_ps": 470, "percent_of_heat": 0.9}, {"branch": 2, "at": "q = (1/13, 1/5, 1/11)", "equivalent_wavevectors": 8, "frequency_cm-1": 19, "speed_km_per_s": 2.3, "lifetime_ps": 31, "percent_of_heat": 0.7}, {"branch": 3, "at": "q = (0, 1/5, 1/11)", "equivalent_wavevectors": 4, "frequency_cm-1": 30, "speed_km_per_s": 4.6, "lifetime_ps": 13, "percent_of_heat": 0.7}], "heat_capacity_weighted_anharmonic_linewidth_percent_of_frequency": 3.0, "cubic_forces_at_classical_thermal_displacements_percent_of_harmonic": 15, "four_phonon_percent_of_heat_carrying_phonons_scattering": 14, "tunnelling_percent_of_conductivity": 4}, "structure": {"cell": {"a": 4.674, "b": 12.279, "c": 6.034}, "sites": [["Rb", "4c", 0, 0.2, 0.25], ["Au", "4c", 0, 0.4975, 0.25], ["O", "8f", 0, 0.3921, -0.0048]], "relaxed_in": "r²SCAN", "starting_structure": "a measured one from the Crystallography Open Database"}, "ground_state": {"method": "r²SCAN", "program": "dft", "energy_above_hull_meV_per_atom": 0, "magnetic_order": "none"}, "notes_on_the_results": {"notes": ["The conductivity would be 20% higher without four-phonon scattering, and 4% lower in the relaxation-time approximation.", "Our own correction for the longest sound waves, which phono3py's mesh samples poorly, gives 4% of the conductivity.", "The grains' walls are taken to scatter every phonon. The conductivity in grains includes 0.17 W/(m K) of tunnelling, which was calculated again with the walls' scattering added to the modes' widths. The values by axis within one grain include tunnelling.", "Tunnelling isn't calculated again for the mean values without four-phonon scattering and with one isotope of each element, but is held at 0.17 W/(m K).", "By the fitted force constants, the lowest optical mode at Γ is 65 cm⁻¹, moving the atoms mostly along c, with 73% of its kinetic energy on Rb and 24% on Au; and the lowest mode of the waves that double the cell, at the zone-boundary point q = (1, 0, 0) ≡ (0, 1, 0), is 23 cm⁻¹, moving the atoms mostly along a, with 72% of its kinetic energy on Au, 18% on Rb and 11% on O. Under 40 cm⁻¹ the fit can be off by tens of cm⁻¹, and can hide a weak instability. A mode can be low because its atoms are heavy, so these shares needn't show which atom is held most loosely.", "A separate calculation of its harmonic spectrum, by frozen waves, found no imaginary mode at its own wavevectors."]}, "run_times": {"this_property": ["Drawing of randomly displaced supercells: 2 s on 4 vCPUs (AMD EPYC).", "r²SCAN single point, 72 runs: from 8 s (40 atoms, 2×2×2 k-mesh) to 22 s (40 atoms, 18 k-points) on 16 vCPUs (AMD EPYC), summing to 14 min.", "r²SCAN single point, 72 runs: from 15 s (24 atoms, 12 k-points) to 35 s (32 atoms, 12 k-points) on 4 vCPUs (AMD EPYC), summing to 30 min.", "r²SCAN DFPT permittivity and Born charges with their ground state (8 atoms, 96 k-points, further k-points of its own for the field's response): 11 s on 16 vCPUs (AMD EPYC).", "phono3py and FourPhonon, phonon Boltzmann transport with three-phonon scattering and randomly sampled four-phonon processes, after a fit of force constants to given forces (8 atoms, 1,430 three-phonon q-points): 3.3 min on 16 vCPUs (Intel Xeon).", "Together these used 6.8 vCPU-hours."]}}